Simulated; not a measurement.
{"series": "Sb adatoms on faces of Ru", "what_changes": "the face", "about": "These values are gathered from the members' own records, and the series may have further members that aren't given here. A pair of members is compared in the methods that have both. The methods disagree on it if two put it in opposite orders, each by more than any stated margin, and it's otherwise too close to tell if one is within that margin. Signs are counted likewise. A percentage is null where the mean size is within the margin. Agreement between methods doesn't show that they're right.", "quantities": [{"quantity": "barrier for hopping, in the easiest direction, in eV", "methods_and_checks": ["Plane-wave PAW in the DFT code. Sites and paths were searched on a learned potential that was corrected to each member's first method, and were converged in every semilocal one, while any hybrid's values are single points. A barrier for hopping is the highest saddle on the lowest route that was found from the adatom's lowest site to a copy of it, less that site's energy. On flat faces, mostly of metals, r²SCAN+rVV10's barriers have a median error of 26% against 87 measurements, which misses our mark of 20%."], "members": [{"member": "Ru(0001)", "r²SCAN+rVV10": 0.177, "PBEsol": 0.159, "RPBE": 0.147}, {"member": "Ru(10-10)", "note": "Its own record lists a doubt.", "PBEsol": 0.38, "r²SCAN+rVV10": 0.436, "RPBE": 0.366}], "agreement": {"margin": 0.02, "all methods": {"on_each_member's_sign": {"agree": 2, "disagree": 0}, "on_each_pair's_order": {"agree": 1, "disagree": 0}}, "PBEsol against r²SCAN+rVV10": {"on_each_member's_sign": {"agree": 2, "disagree": 0}, "on_each_pair's_order": {"agree": 1, "disagree": 0}, "mean_difference": -0.037, "mean_absolute_difference_as_percent_of_the_mean_size": 12.1, "mean_absolute_difference_in_changes_between_members_as_percent_of_their_mean_size": 14.7}, "RPBE against r²SCAN+rVV10": {"on_each_member's_sign": {"agree": 2, "disagree": 0}, "on_each_pair's_order": {"agree": 1, "disagree": 0}, "mean_difference": -0.05, "mean_absolute_difference_as_percent_of_the_mean_size": 16.3, "mean_absolute_difference_in_changes_between_members_as_percent_of_their_mean_size": 15.4}}}, {"quantity": "adsorption energy, in eV", "methods_and_checks": ["Plane-wave PAW in the DFT code. Sites and paths were searched on a learned potential that was corrected to each member's first method, and were converged in every semilocal one, while any hybrid's values are single points. An adsorption energy is from the clean slab and the free atom, and is negative where the atom binds. Against 26 measured adsorption energies of metal atoms, nearly all on metals, r²SCAN+rVV10's median error is 26% (0.53 eV; always guessing the measured median gives 15%), and it binds too strongly in 21. That misses our mark of 10%."], "members": [{"member": "Ru(0001)", "r²SCAN+rVV10": -4.711, "PBEsol": -4.911, "RPBE": -3.932}, {"member": "Ru(10-10)", "note": "Its own record lists a doubt.", "PBEsol": -5.534, "r²SCAN+rVV10": -5.315, "RPBE": -4.458}], "agreement": {"margin": 0.02, "all methods": {"on_each_member's_sign": {"agree": 2, "disagree": 0}, "on_each_pair's_order": {"agree": 1, "disagree": 0}}, "PBEsol against r²SCAN+rVV10": {"on_each_member's_sign": {"agree": 2, "disagree": 0}, "on_each_pair's_order": {"agree": 1, "disagree": 0}, "mean_difference": -0.209, "mean_absolute_difference_as_percent_of_the_mean_size": 4.2, "mean_absolute_difference_in_changes_between_members_as_percent_of_their_mean_size": 3.1}, "RPBE against r²SCAN+rVV10": {"on_each_member's_sign": {"agree": 2, "disagree": 0}, "on_each_pair's_order": {"agree": 1, "disagree": 0}, "mean_difference": 0.818, "mean_absolute_difference_as_percent_of_the_mean_size": 16.3, "mean_absolute_difference_in_changes_between_members_as_percent_of_their_mean_size": 12.9}}}]}